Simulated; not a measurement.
{"formula": "SrIn6Sn2", "space_group": "P4/mmm", "property": "Mössbauer parameters", "of": {"nucleus": "119Sn"}, "method": {"name": "r²SCAN", "program": "dft", "known_error": "In our tests its isomer shifts missed 27 measured ones by 0.12 mm/s on average, and its splittings were typically a quarter off, and too large for tin(II)."}, "notes": ["The parameters are for atoms at rest. Velocities are for the γ ray of 23.87 keV. The splitting has the sign of eQVzz, for the excited level's tabulated quadrupole moment Q of −132 mb (Stone, IAEA, INDC(NDS)-0833, 2021).", "The isomer shift is against CaSnO₃ or SnO₂, from the density at the nucleus by a straight line that is fitted to the measured shifts of 27 sites. How well it ranks similar crystals hasn't been tested.", "Spin–orbit coupling is left out, which can move the gradients at and beside In and Sn. In our tests it moved some heavy elements' by next to nothing, and Bi's in Bi₂Se₃ by over half.", "The remaining notes are on the crystal's structure and ground state.", "r²SCAN puts grey tin, the reference for Sn, about 0.1 eV per atom too far below white tin, the metal (against the real difference in Mehl et al., arXiv:2010.07168). So a metal's formation energy can be about 0.1 eV too high for each Sn atom, as our fit to measured intermetallics also finds, with a wide scatter. That changes its energy above the hull only where elemental Sn is a competing phase."], "caution": "The crystal's structure or ground state is in some doubt; see the notes after the results.", "structure": {"cell": {"a": 4.6, "c": 12.237}, "sites": [["Sr", "1a", 0, 0, 0], ["In", "1b", 0, 0, 0.5], ["In", "1d", 0.5, 0.5, 0.5], ["In", "4i", 0, 0.5, 0.2892], ["Sn", "2h", 0.5, 0.5, 0.1205]], "relaxed_in": "r²SCAN", "starting_structure": "a calculated one from the Alexandria database"}, "values": {"sites": {"Sn": {"isomer_shift_mm_per_s": 2.33, "quadrupole_splitting_mm_per_s": -0.92, "Vzz_1e21_V_per_m2": 11.1, "asymmetry": 0, "Vzz_axis": "along c (towards a neighbouring Sn)"}}}, "ground_state": {"method": "r²SCAN", "program": "dft", "energy_above_hull_meV_per_atom": 76, "magnetic_order": "none"}, "notes_on_the_results": {"notes": ["By Löwdin's projections, Sn's valence shell holds 1.40 s and 2.73 p electrons, of which the p orbital along the axis of Vzz holds 0.79 electrons, and the two across it 0.97 each on average. These counts move charge from anions to cations, so they compare only between sites with like neighbours, and to about 0.03 electron. In our tests an imbalance of under 0.2 electron followed the gradient poorly. In a few test crystals an s electron was worth about +3.6 mm/s of shift, and a p electron −0.4.", "The remaining notes are on the crystal's structure and ground state.", "Another structure of this formula, one from Alexandria in space group P-3m1, lies 17 meV per atom below the crystal."]}, "run_times": {"this_property": ["r²SCAN single point with electric field gradients (9 atoms, 1,568 k-points): 17 s on 16 vCPUs (Intel Xeon).", "r²SCAN single point with electric field gradients (9 atoms, 726 k-points): 45 s on 4 vCPUs (Intel Xeon).", "r²SCAN single point (9 atoms, 384 k-points): 35 s on 4 vCPUs (Intel Xeon).", "Together these used 9.9 vCPU-minutes."]}}